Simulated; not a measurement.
{"formula": "LiAgCaI4", "space_group": "Imma", "property": "electric field gradients and quadrupole couplings", "method": {"name": "r²SCAN+rVV10", "program": "dft", "known_error": "In our tests on 74 crystals, 83 quadrupole couplings of various elements lay typically 10% from the measured ones, and within 25% four times in five, though small ones can be far off."}, "notes": ["The gradients are for atoms at rest. Vzz is the tensor's principal value of largest size. A coupling is the size of eQVzz/h, for the isotope's tabulated quadrupole moment Q (Stone, IAEA, INDC(NDS)-0833, 2021). A site's number counts its element's sites in the structure's order.", "Spin–orbit coupling is left out, which can move the gradients at and beside I. In our tests it moved some heavy elements' by next to nothing, and Bi's in Bi₂Se₃ by over half.", "The remaining notes are on the crystal's structure and ground state.", "r²SCAN+rVV10 puts Cu's and Ag's filled d levels too high, so such a compound's gap is typically 1 to 2 eV too narrow, and can close.", "With spin–orbit coupling a gap in r²SCAN+rVV10 is usually too narrow, so it needn't be nearer the real one than the gap without."], "structure": {"cell": {"a": 8.685, "b": 8.997, "c": 12.446}, "sites": [["Li", "4c", 0.25, 0.25, 0.25], ["Ag", "4e", 0, 0.25, 0.6493], ["Ca", "4a", 0, 0, 0], ["I", "8h", 0, 0.0247, 0.248], ["I", "8i", 0.2491, 0.25, 0.0036]], "relaxed_in": "r²SCAN+rVV10", "starting_structure": "a calculated one from the Alexandria database"}, "values": {"sites": {"Li": {"Vzz_1e21_V_per_m2": 0.036, "asymmetry": 0.32, "isotope": "7Li", "quadrupole_coupling_size_MHz": 0.035, "highest_NQR_line_MHz": 0.018}, "Ag": {"Vzz_1e21_V_per_m2": -4.13, "asymmetry": 0.56}, "Ca": {"Vzz_1e21_V_per_m2": -0.57, "asymmetry": 0.09, "isotope": "43Ca", "quadrupole_coupling_size_MHz": 0.56, "highest_NQR_line_MHz": 0.12}, "I1": {"Vzz_1e21_V_per_m2": 20.0, "asymmetry": 0.21, "Vzz_axis": "towards a neighbouring Ag", "isotope": "127I", "quadrupole_coupling_size_MHz": 333, "highest_NQR_line_MHz": 99.1}, "I2": {"Vzz_1e21_V_per_m2": 14.5, "asymmetry": 0.32, "Vzz_axis": "towards a neighbouring Ag", "isotope": "127I", "quadrupole_coupling_size_MHz": 242, "highest_NQR_line_MHz": 71.1}}}, "ground_state": {"method": "r²SCAN+rVV10", "program": "dft", "energy_above_hull_meV_per_atom": 17, "magnetic_order": "none"}, "notes_on_the_results": {"notes": ["By Löwdin's projections, I1's p orbital along the axis of Vzz holds 1.78 electrons, and the two across it 1.88 each on average; I2's p orbital along the axis of Vzz holds 1.79 electrons, and the two across it 1.85 each on average. These counts move charge from anions to cations, so they compare only between sites with like neighbours, and to about 0.03 electron. In our tests an imbalance of under 0.2 electron followed the gradient poorly."]}, "run_times": {"this_property": ["r²SCAN+rVV10 single point with electric field gradients (14 atoms, 72 k-points): 17 s on 4 vCPUs (AMD EPYC).", "r²SCAN+rVV10 single point (14 atoms, 72 k-points): 21 s on 4 vCPUs (AMD EPYC).", "Together these used 2.5 vCPU-minutes."]}}